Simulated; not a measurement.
{"formula": "Fe2AlSi", "space_group": "P4/mmm", "property": "orbital make-up of the electronic states", "method": {"name": "r²SCAN, with Löwdin's projections of the states", "program": "our DFT code", "known_error": "In our tests on 61 crystals, our DFT code and VASP agreed within 0.05 eV on a centre and 1 point on a share nine times in ten, but another choice of orbitals often changes a share by 10 to 60% of itself, and typically moves a centre by 0.1 eV, or by 0.3 for an early metal's d and 0.7 for a metal's p."}, "notes": ["Our DFT code projects the states on free atoms' orbitals, made orthogonal by Löwdin's method, and our own script averages over energy, so counts and shares are approximate.", "A shell's centre is the mean energy of the middle 80% of its filled states, over all its element's atoms, and its marks are the means around their 10% and 90% points. Its count includes its share of the bonds, so a formally empty shell has one too.", "Energies are from the Fermi level, and states are counted down to −12 eV, or −17 for Al 3p and Si 3p. A shell may have gaps between its marks, so its centre is a mean and needn't be a level. Weight in a distant band can pull a mark far out, and the centre too.", "Densities of states are of both spins, and are converged to about 5%, except beside narrow peaks and in dips. Those at the Fermi level are averaged over about 0.1 eV, so beside a steep edge they take in its tail.", "The rest of the states lies in shells that aren't named, such as most elements' outer s, or in no orbital, as between the atoms. Most metals' empty p shells aren't projected on, so their neighbours' counts and shares take in part of that weight.", "The remaining notes are on the crystal's structure and ground state.", "r²SCAN puts the magnetic metals Cr, Fe and Co too low in energy beside many of their compounds, so one that has been made can seem unstable, most of all where that element is among its competing phases."], "caution": "The crystal's structure or ground state is in some doubt; see the notes after the results.", "structure": {"cell": {"a": 3.92, "c": 2.787}, "sites": [["Fe", "2e", 0, 0.5, 0.5], ["Al", "1a", 0, 0, 0], ["Si", "1c", 0.5, 0.5, 0]], "relaxed_in": "r²SCAN", "starting_structure": "a calculated one from the Alexandria database"}, "values": {"filled_shells": {"Fe 3d": {"electrons_per_atom": 7.2, "centre_eV": -1.55, "lower_mark_eV": -4.3, "upper_mark_eV": -0.4}, "Al 3p": {"electrons_per_atom": 2.2, "centre_eV": -4.53, "lower_mark_eV": -9.7, "upper_mark_eV": -1.3}, "Si 3p": {"electrons_per_atom": 2.8, "centre_eV": -4.83, "lower_mark_eV": -8.3, "upper_mark_eV": -1.9}}, "states_at_the_fermi_level_per_eV_per_atom": 0.63, "mean_states_per_eV_per_atom_in_ranges_from_the_fermi_level": {"−1.5 to 0 eV": 1.58, "−0.3 to 0 eV": 0.91, "0 to 0.3 eV": 0.46, "0 to 1.5 eV": 0.32}, "shares_at_the_fermi_level_percent": {"Fe 3d": 87, "Al 3p": 4, "Si 3p": 3, "the rest": 6}, "states_at_the_fermi_level_per_eV_per_atom_of_its_element": {"Fe 3d": 1.1, "Al 3p": 0.096, "Si 3p": 0.086}}, "ground_state": {"method": "r²SCAN", "program": "our DFT code", "energy_above_hull_meV_per_atom": 44, "magnetic_order": "ferromagnetic", "kind_of_order_is_decided_in_this_method": false}, "notes_on_the_results": {"notes": ["Within 1.5 eV of the Fermi level the density of states, per eV and atom and averaged over about 0.1 eV, is highest (2.19) at −0.85 eV. It stays above half of that from −1.63 to −0.23 eV, which reaches beyond those 1.5 eV. Within 1.5 eV of the Fermi level it is lowest (0.085) at +0.90 eV.", "The remaining notes are on the crystal's structure and ground state.", "Another structure of this formula, one from OQMD in space group Pm-3m, lies 16 meV per atom below the crystal.", "The magnetic order is undecided, since the lowest states are too close to rank with confidence. DFT often gives a metal weak moments that the real one lacks, so this one's may not be real."]}, "run_times": {"this_property": ["Our DFT code, r²SCAN single point with density of states (4 atoms, 1,053 k-points, 6,647-point k-mesh for the density of states, spin-polarised): 40 s on 4 vCPUs (AMD EPYC)."]}}